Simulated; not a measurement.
{"formula": "Mg2Cd2Te3Se", "space_group": "C2", "property": "self-trapping of a carrier as a small polaron", "of": {"carrier": "hole"}, "method": {"name": "r²SCAN+rVV10 supercell at one k-point, searched from several distortions in PBEsol, with the carrier's self-interaction avoided by taking its energy from an orbital of the distorted, neutral cell and its forces from a run with a twentieth of it, and corrected for the cell's size", "program": "VASP 6.6.1, with our DFT code for the permittivities, and pydefect 0.10.1 for the correction", "known_error": "In 34 cases in oxides and halides, of which only three were free holes, it agreed with measurement on whether a carrier traps itself."}, "notes": ["A starting distortion around a single atom was calculated for Te and Se, and for no other element.", "Only a few of the crystal's bonds and sites were distorted, so a trap elsewhere isn't ruled out.", "The values leave out spin–orbit coupling.", "The remaining notes are on the crystal's structure and ground state.", "The gap in r²SCAN+rVV10 is typically 20 to 30% too narrow, by our tests.", "With spin–orbit coupling a gap in r²SCAN+rVV10 is usually too narrow, so it needn't be nearer the real one than the gap without."], "values": {"trapping_energy_eV": 0.0}, "structure": {"cell": {"a": 14.217, "b": 6.359, "c": 6.354, "beta": 116.51}, "sites": [["Mg", "4c", 0.1182, 0, 0.3837], ["Cd", "4c", 0.1219, 0.5252, 0.8632], ["Te", "2a", 0, 0.2572, 0], ["Te", "4c", 0.2498, 0.2652, 0.7406], ["Se", "2b", 0, 0.77, 0.5]], "relaxed_in": "r²SCAN+rVV10", "starting_structure": "a calculated one from the Open Quantum Materials Database"}, "ground_state": {"method": "r²SCAN+rVV10", "program": "our DFT code", "energy_above_hull_meV_per_atom": 42, "magnetic_order": "none"}, "notes_on_the_results": {"notes": ["The supercell has 48 atoms, and its images lie 11.9 Å apart. In that cell, at one mean-value k-point, away from Γ, VASP relaxed five starting distortions with PBEsol, in which none bound the hole, and then the likeliest of them with r²SCAN+rVV10. In r²SCAN+rVV10, at that k-point, the undistorted cell's highest filled orbital is 71% on Te, 16% on Se and 11% on Cd, counting only what lies within spheres about the atoms.", "No self-trapped hole was found. Held on a single Te (one with 2 Cd and 2 Mg neighbours), it costs 0.24 eV more than a free hole at the valence-band top, and is on the verge of spreading out. So the trapping energy is given as 0. A large polaron, wider than the cell, isn't ruled out."]}, "run_times": {"this_property": ["Our DFT code, r²SCAN single point, 2 runs (8 atoms): 16 s (32 k-points) and 25 s (147 k-points) on 4 vCPUs (Intel Xeon).", "Our DFT code, r²SCAN single point with band energies, 2 runs (8 atoms, 32 k-points): 8 s (bands at 5 k-points) and 28 s (bands at 85 k-points) on 4 vCPUs (Intel Xeon 6975P-C).", "Our DFT code, r²SCAN DFPT Γ-point phonons, permittivity and Born charges with their ground state (8 atoms, 60 k-points, 6×6×6 k-mesh for the density and further k-points of its own for the field's response): 1.8 min on 16 vCPUs (AMD EPYC).", "pydefect, finite-size charge corrections, 2 runs: 3 s each on 4 vCPUs (AMD EPYC)."]}}